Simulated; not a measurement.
{"formula": "AgGaSe2", "space_group": "I-42d", "property": "Pockels effect", "method": {"name": "r²SCAN perturbation theory for χ⁽²⁾, the Raman tensors and the Born charges, and r²SCAN+rVV10 finite displacements for the vibrations at Γ, in a clamped cell at 0 K and at low optical frequency", "program": "The DFT code, with our own scripts for combining those by Veithen, Gonze and Ghosez's formula", "known_error": "In our tests on three crystals whose gaps in r²SCAN are under 1.5 eV, CdSe's r was 0.9 times the measured one, GaAs's 1.4 times, and CuCl's had the wrong sign."}, "notes": ["r is in Voigt's notation, with x, y and z along a, b and c. Symmetry gives the entries that aren't listed, and all change sign in the inverted crystal.", "Each largest value is over all polarisations of the light and directions of the field. The field's sense, which isn't given, is the one that makes r positive, and its parts' signs follow that.", "A field E changes the refractive index n by −n³rE/2.", "The remaining notes are on the crystal's structure and ground state.", "r²SCAN+rVV10 puts Cu's and Ag's filled d levels too high, so such a compound's gap is typically 0.6 to 1.1 eV too narrow, and can close."], "values": {"largest_r_pm_per_V": 4.27, "largest_n3r_pm_per_V": 91.9, "largest_n3r_over_the_permittivity_along_the_field_pm_per_V": 8.8, "of_the_largest_r": {"light_polarised": "at θ = 53° from z and φ = 45° from x", "field": "at θ = 59° from z and φ = 45° from x", "electrons_part_pm_per_V": 3.37, "ions_part_pm_per_V": 0.9, "clamped_permittivity_along_the_field": 10.4, "vibrations_that_give_most": [{"frequency_cm-1": 133, "part_pm_per_V": 0.41, "kinetic_energy": "40% on Ag, 32% on Se and 28% on Ga"}, {"frequency_cm-1": 160, "part_pm_per_V": 0.39, "kinetic_energy": "68% on Se and 31% on Ag"}, {"frequency_cm-1": 151, "part_pm_per_V": 0.37, "kinetic_energy": "71% on Se and 19% on Ag"}]}, "r_pm_per_V": {"r41": -3.8, "r63": -3.46}, "electrons_parts_pm_per_V": {"r41": -2.94, "r63": -2.88}, "ions_parts_pm_per_V": {"r41": -0.86, "r63": -0.58}, "refractive_indices_for_light_polarised": {"across c": 2.793, "along c": 2.763}}, "measured": ["The measured refractive index is 2.684, for light of 1,045 nm polarised along c (quoted by Sun et al., Molecules, 2023).", "The measured refractive index is 2.704, for light of 1,045 nm polarised in the basal plane (quoted by Sun et al., Molecules, 2023).", "An index that is measured with visible or near-infrared light lies above its long-wavelength limit, and the more so the nearer the light is to the gap.", "Measured: refractive index 2.701 (at 1064 nm, in the basal plane, 298 K).", "Measured: refractive index 2.68 (single crystal, at 1060 nm, along c, 293 K).", "Measured: refractive index 2.7044 (at 1045 nm, in the basal plane).", "Measured: refractive index 2.558 (chalcopyrite, single crystal, at 10600 nm, along c).", "Measured: refractive index 2.6516 (single crystal, at 1600 nm, in the basal plane).", "Measured: refractive index 2.581 (chalcopyrite, single crystal, at 5300 nm, along c)."], "structure": {"cell": {"a": 5.989, "c": 10.916}, "sites": [["Ag", "4a", 0, 0, 0], ["Ga", "4b", 0, 0, 0.5], ["Se", "8d", 0.2813, 0.25, 0.125]], "relaxed_in": "r²SCAN+rVV10", "starting_structure": "a calculated one from the Open Quantum Materials Database"}, "ground_state": {"method": "r²SCAN+rVV10", "program": "dft", "energy_above_hull_meV_per_atom": 0, "magnetic_order": "none"}, "notes_on_the_results": {"notes": ["The electrons' response keeps r²SCAN's own gap, which is about 0.9 eV on its k-mesh, though a mesh can miss the band edges. The cell is clamped, as above its acoustic resonances, so the part that a piezoelectric strain adds is left out.", "The product n³r is largest for about the same light and field as r.", "The ratio of n³r to the clamped permittivity along the field is largest for about the same light and field as r.", "The remaining notes are on the crystal's structure and ground state.", "The crystal's relaxation began in space group Cc with 8 atoms in the primitive cell, and ended within 0.03 Å of the higher symmetry of space group I-42d.", "An estimate puts this formula's other structure higher. It rests on a stored DFT result in the DFT code's r²SCAN+rVV10."]}, "run_times": {"this_property": ["r²SCAN DFPT Raman tensors and χ⁽²⁾ with their ground state (8 atoms, 4×4×4 k-mesh, 7×7×7 k-mesh for the density and further k-points of its own for the field's response): 7.5 min on 16 vCPUs (AMD EPYC).", "r²SCAN+rVV10 finite-difference Γ-point phonons with their ground state (8 atoms, 120 k-points): 4.5 min on 16 vCPUs (Intel Xeon).", "r²SCAN DFPT permittivity and Born charges with their ground state (8 atoms, 120 k-points, further k-points of its own for the field's response): 81 s on 16 vCPUs (AMD EPYC).", "Together these used 3.6 vCPU-hours."]}}